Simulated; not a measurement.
{"formula": "Hf4Nb2C3P3", "space_group": "C2/c", "property": "plasma frequency and Fermi velocity", "method": {"name": "r²SCAN", "program": "The DFT code and BoltzTraP2 26.3.1", "known_error": "In our tests on 28 metals, its plasma frequencies missed the measured ones by 13% in the median and were mostly too high, most of all in the magnets Fe and FeSn, at 1.7 and 2.6 times the measured."}, "notes": ["BoltzTraP2 interpolated the bands from 3634 irreducible k-points. The sums over the Fermi surface are at 300 K, without spin–orbit coupling. The plasma frequency is Drude's, unscreened. All electrons are taken to have one mean free path λ, which isn't calculated. Correlations that make electrons heavier are left out."], "values": {"plasma_frequency_eV": 3.23, "rms_fermi_velocity_1e5_m_per_s": 4.75, "resistivity_times_mean_free_path_1e-16_ohm_m2": 23.0, "lowest_plasma_frequency_eV": 2.19, "highest_plasma_frequency_eV": 3.68, "resistivity_times_mean_free_path_along_best_axis_1e-16_ohm_m2": 17.8, "resistivity_times_mean_free_path_along_worst_axis_1e-16_ohm_m2": 47.5}, "structure": {"cell": {"a": 10.097, "b": 5.838, "c": 12.335, "beta": 105.82}, "sites": [["Hf", "8f", 0.1183, 0.0822, 0.1048], ["Hf", "8f", 0.2145, 0.0838, 0.3952], ["Nb", "8f", 0.0506, 0.4164, 0.901], ["C", "4c", 0.25, 0.25, 0], ["C", "8f", 0.0837, 0.2491, 0.5], ["P", "4e", 0, 0.9063, 0.25], ["P", "8f", 0.1616, 0.4216, 0.25]], "relaxed_in": "r²SCAN", "starting_structure": "a calculated one from the Open Quantum Materials Database"}, "ground_state": {"method": "r²SCAN", "program": "dft", "energy_above_hull_meV_per_atom": 16, "magnetic_order": "none"}, "notes_on_the_results": {"notes": ["The plasma frequency is 3.68 eV along b, 3.61 along a and 2.19 normal to the ab plane, with a root mean square of 3.23. On their own k-mesh, these sums have 0.26 states per eV and atom at the Fermi level.", "The resistivity times λ is 17.8 × 10⁻¹⁶ Ω m² along b, 18.7 along a and 47.5 normal to the ab plane, with a harmonic mean of 23.0."]}, "run_times": {"this_property": ["r²SCAN single point with band energies, 13 runs (24 atoms, 144 k-points): from 42 s (bands at 72 k-points) to 2.5 min (bands at 320 k-points) on 16 vCPUs, summing to 23 min.", "BoltzTraP2, band interpolation and Boltzmann transport, 4 runs (24 atoms, 10 bands): from 2 s (72 irreducible k-points) to 8 s (1,145 irreducible k-points) on 4 vCPUs (AMD EPYC), summing to 17 s.", "BoltzTraP2, band interpolation and Boltzmann transport (24 atoms, 10 bands, 3,634 irreducible k-points): 28 s on 32 vCPUs (AMD EPYC).", "Together these used 6.3 vCPU-hours."]}}